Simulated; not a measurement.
{"formula": "YTeI", "space_group": "Pmmn", "property": "refractive index and optical absorption", "method": {"name": "r²SCAN+rVV10 by independent particles, moved to HSE06's gap, without excitons, local fields, phonons or spin–orbit coupling", "program": "dft", "known_error": "In our tests on 54 crystals with direct gaps over 1.2 eV, it missed the refractive index measured below the gap by 3% on average, while Abbe numbers were about a quarter too high, and absorption near the edge was often only half the measured."}, "notes": ["Local fields would lower the index and the absorption most for light polarised perpendicular to its layers. In our tests on four layered semiconductors, that index less the one within the layers was 0.2 to 0.6 too high, so a large birefringence may be half the real one, and a small one many times too small or of the wrong sign. If p, d or f levels of Te and I form a band edge, spin–orbit coupling mixes them, which can brighten a weak or forbidden transition, though not one that parity forbids, and can shrink the spread between polarisations.", "The onsets share the error of HSE06's gap. In our tests on 150 semiconductors to which it gave 1 to 4 eV, HSE06 missed the measured gap by 0.3 eV on average, and was up to about 1 eV too narrow in ionic ones.", "The remaining notes are on the crystal's structure and ground state.", "The gap in r²SCAN+rVV10 is typically 20 to 30% too narrow, by our tests.", "With spin–orbit coupling a gap in r²SCAN+rVV10 is usually too narrow, so it needn't be nearer the real one than the gap without."], "caution": "Some of these results are doubtful; see the notes after them.", "structure": {"origin_choice": 2, "cell": {"a": 4.325, "b": 6.1, "c": 8.654}, "sites": [["Y", "2a", 0.25, 0.25, 0.1348], ["Te", "2b", 0.25, 0.75, 0.118], ["I", "2b", 0.25, 0.75, 0.6193]], "relaxed_in": "r²SCAN+rVV10", "starting_structure": "a calculated one, made by putting other elements into a structure from the Materials Project or the Crystallography Open Database and relaxing it with the learned potential PET-OMat"}, "values": {"refractive_index_at_long_wavelengths": 2.46, "electronic_permittivity": 6.07, "refractive_index_at_589_nm": 2.73, "refractive_index_at_589_nm_by_polarisation": {"along a": 2.71, "along b": 2.92, "along c": 2.53}, "birefringence_at_long_wavelengths": 0.215, "birefringence_at_589_nm": 0.391, "abbe_number": null, "onset_of_direct_absorption_at_1_per_μm_eV": 2.77, "onset_above_band_gap_eV": 0.74, "onset_of_direct_absorption_at_10_per_μm_eV": 2.99, "direct_absorption_at_589_nm_per_μm": 0, "efficiency_of_an_ideal_solar_cell_0.5_μm_thick_by_direct_absorption_percent": 5.9}, "ground_state": {"method": "r²SCAN+rVV10", "program": "dft", "energy_above_hull_meV_per_atom": 4, "magnetic_order": "none"}, "notes_on_the_results": {"notes": ["Every transition is moved up by 0.39 eV, which makes the least direct gap 2.08 eV, as in HSE06. The band gap in HSE06 is 2.04 eV, and without phonons nothing is absorbed between the two.", "The transition across r²SCAN+rVV10's least direct gap, at Γ, is forbidden or nearly so: its Kane energy 2|p|²/m is under 0.01 eV. The first transition at that point whose mean Kane energy is 1 eV or more lies 0.69 eV higher.", "Direct absorption that is under 1 per μm, but can still matter in a thick piece, begins at the least direct gap of 2.08 eV.", "Some polarisation reaches 1 per μm at 2.76 eV, and at 3.10 eV all of them do, a spread of 0.34 eV. By axis, it is first reached at 2.94 eV along a, 2.76 eV along b and 3.10 eV along c.", "Up to 9 eV, the mean ε₂, smoothed by 0.1 eV, has peaks of 9.9 at 3.4 eV and 6.9 at 6.6 eV.", "The mean index rises by 0.3073 from 656 to 486 nm, for an Abbe number of 5.6, which doesn't count, since the crystal absorbs at or near those wavelengths.", "Sunlight (AM1.5G) offers 13.7 mA/cm² above the band gap of 2.04 eV, of which a film 500 nm thick on a mirror, with no reflection at its front, absorbs 3.8. With only the radiative loss of a perfect absorber with that gap, a film's efficiency would be 5.9%.", "Spin–orbit coupling, which is left out, narrows the least direct gap by 0.24 eV, and may move the onsets by as much.", "The remaining notes are on the crystal's structure and ground state.", "The crystal's relaxation moved far from the starting structure."]}, "run_times": {"this_property": ["HSE06 single point with band energies (6 atoms, 54 k-points, bands at 4 k-points): 15 s on 16 vCPUs (Intel Xeon).", "r²SCAN+rVV10 single point with independent-particle optics (6 atoms, 80 k-points, 40-point k-mesh for the optics, 93 bands, k·p interpolation between the k-points): 30 s on 4 vCPUs (AMD EPYC).", "r²SCAN+rVV10 single point with independent-particle optics (6 atoms, 80 k-points, 1 k-point for the optics, 24 empty bands): 10 s on 4 vCPUs (AMD EPYC).", "Together these used 6.7 vCPU-minutes."]}}